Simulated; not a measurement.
{"step": "cyclo[C(CHCHO)CHCHCHCH]* → cyclo[C(CHCO)CHCHCHCH]* + H*", "face": "Rh(100)", "about": "Part of a network of reactions for the thermal atomic layer deposition of Rh on itself. The slab was cut from the crystal at rev-vdW-DF2's lattice (a = 3.811 Å), and is 7.6 Å thick, with its lowest 60% of atoms held. In rev-vdW-DF2 its surface energy is 14% above that of the lowest face that was tried, (111). In rev-vdW-DF2's tests of this slab with Cl, CO and an adatom, a finer k-mesh than the energies' moved an energy of adsorption by up to 0.01 eV (0.6%), a wider cell (where the site was the same) by 0.007 eV (0.4%), and more held layers by 0.02 eV (1.1%), where the percentages are of those energies' mean size.", "method": "Plane-wave PAW DFT in our DFT code. rev-vdW-DF2 made the structures and vibrations, from starts that learned potentials proposed, and r²SCAN+rVV10, optB88-vdW and RPBE are single points on those structures. optB88-vdW is close kin to rev-vdW-DF2, so their agreement shows little, and RPBE has no dispersion, so it binds large fragments too weakly. A star marks what is adsorbed. Each fragment is alone in its cell on a clean face, where a film that grows is crowded and rough. Energies are electronic, with no zero-point energy unless they say so. The slab is Rh80, with its lowest 48 atoms held, in a cell of 1.16 nm² by 25 Å, with a dipole correction. Its k-mesh is 2×2 shifted for structures and 3×3 for energies, which are extrapolated from a Gaussian smearing of 0.2 eV. Each energy had a search for lower electronic states. rev-vdW-DF2's also tested for a magnet, and the other methods have spin only where it found one. Wavenumbers are with the slab held still, so by the reduced mass the stretch of a bond to one of its atoms is too low, by up to about half where that atom is much the lighter. Reactants and products are each at their lowest found, and apart, from runs that aren't among those timed here. Free molecules and solids were relaxed in rev-vdW-DF2 too, in cells and meshes of their own, and each method has one cutoff for them and the slab. Atoms count as bonded within 1.22 times the sum of their covalent radii plus 0.1 Å, and hollows of different stacking aren't told apart.", "search": "The learned potential PET-MAD began 18 scans and 40 guesses with the bonds half made, and refined the lowest, which it also tried at 24 other places. Another learned potential climbed from 32 copies of the lowest tops. DFT tried 3 of the lowest paths, and a lower one may exist. Moves between sites and conformers are taken to be faster than the step. One calculator jumped between all these structures, which is the likely cause of any warning on its trajectory's energy.", "known_errors": ["Against 15 barriers of small molecules on Ru, Rh, Ir and NiAl, derived from measurements (three are those of functionals that match molecular beams, one of them RPBE), the mean absolute error was 0.41 eV (46% of the mean size) in rev-vdW-DF2, 0.50 (55%) in r²SCAN+rVV10, 0.35 (39%) in optB88-vdW and 0.16 (18%) in RPBE. On average rev-vdW-DF2 put the 7 from the gas 0.56 eV (77%) too low, the 5 splittings on the surface 0.29 eV (31%) too low and the 3 recombinations 0.28 eV (22%) too high. In rev-vdW-DF2, 29 differences between them of over 0.2 eV (0.87 on average) were 58% off, and 86% had the right sign. So rev-vdW-DF2 missed our pass mark (0.2 eV and 25%, with differences under 50% off and 85% right in sign). RPBE met it. Trends between faces are barely tested. No measured case had a halogen, a precursor or a large ligand, or was on Mo or a silicide.", "A random 162 steps were searched again on PET-MAD alone, about three times as hard and from another seed. In rev-vdW-DF2 its top was over 0.1 eV lower (about 14% of a typical barrier) in 24, and that much higher in 11. Only 10 of the lower ones were converged saddles that lead to the products, and those were at most 0.5 eV lower.", "As a test of the program alone, VASP made r²SCAN+rVV10 single points on the same structures for 1099 steps of smaller fragments without spin. Its barriers differed from our DFT code's by a mean 0.004 eV (0.6% of their mean size), and by at most 0.03."], "outcome": "The top is a saddle that was converged on DFT's forces, with a negative curvature along its mode. DFT relaxations from its two sides gave the structures before and after it. Those could stop at 0.05 eV/Å, so either may be a shelf and no true minimum.", "top_above_the_reactants_eV": {"rev-vdW-DF2": 0.56, "r²SCAN+rVV10": 0.54, "optB88-vdW": 0.61, "RPBE": 0.6, "range": "0.07 eV, 12% of their mean size (0.07 eV without RPBE)"}, "top_above_the_free_molecule_eV": {"rev-vdW-DF2": -4.34, "r²SCAN+rVV10": -5.06, "optB88-vdW": -4.09, "RPBE": -2.04, "range": "3.02 eV, 78% of their mean size (0.97 eV without RPBE)", "signs": "agree"}, "reaction_energy_eV": {"rev-vdW-DF2": -0.03, "r²SCAN+rVV10": -0.11, "optB88-vdW": 0.04, "RPBE": 0.08, "range": "0.19 eV, of values near zero (0.15 eV without RPBE)", "signs": "differ"}, "rates": {"about": "By transition-state theory, at kT/h over the highest in free energy of the top and the two sides, with no tunnelling, diffusion or count of equivalent paths. Where two fragments meet, a constant is per site, and is to be multiplied by both coverages. The adsorbate's atoms vibrate harmonically on a rigid slab, with imaginary modes and those under 50 cm⁻¹ raised to that, which understates the entropy of what is loosely bound.", "°C": [200, 300, 400], "forward": {"rev-vdW-DF2_zero_point_change_to_the_top_eV": -0.14, "rev-vdW-DF2_prefactor_over_the_top_at_300_°C_per_s": "7.9e+12", "log10_rate_constant_per_s": {"rev-vdW-DF2": [8.3, 9.2, 9.8], "r²SCAN+rVV10": [8.6, 9.4, 10.0], "optB88-vdW": [7.8, 8.8, 9.4], "RPBE": [7.9, 8.9, 9.5], "range": [0.8, 0.6, 0.6], "range_without_RPBE": [0.8, 0.6, 0.6]}}, "backward": {"rev-vdW-DF2_zero_point_change_to_the_top_eV": 0.04, "rev-vdW-DF2_prefactor_over_the_top_at_300_°C_per_s": "9.1e+12", "log10_rate_constant_per_s": {"rev-vdW-DF2": [6.2, 7.4, 8.2], "r²SCAN+rVV10": [5.6, 6.9, 7.8], "optB88-vdW": [6.5, 7.6, 8.4], "RPBE": [6.9, 8.0, 8.8], "range": [1.3, 1.1, 1.0], "range_without_RPBE": [0.9, 0.7, 0.6]}}, "from_the_gas": {"about": "Of an ideal gas that is trapped at every collision, and then either leaves or takes this step, on 15 sites a nm².", "collisions_per_site_and_s_at_10_Pa": [7800.0, 7100.0, 6600.0], "log10_chance_per_collision": {"rev-vdW-DF2": [0.0, 0.0, 0.0], "r²SCAN+rVV10": [0.0, 0.0, 0.0], "optB88-vdW": [0.0, 0.0, 0.0], "RPBE": [0.0, 0.0, 0.0], "range": [0.0, 0.0, 0.0], "range_without_RPBE": [0.0, 0.0, 0.0]}}}, "in_rev-vdW-DF2": {"apart": {"cyclo[C(CHCHO)CHCHCHCH]*": "O to 1 Rh; C to 1 Rh (×6); C to 2 Rh", "H*": "H to 2 Rh", "cyclo[C(CHCO)CHCHCHCH]*": "O to 2 Rh; C to 2 Rh; C to 1 Rh (×6)"}, "along_the_path": {"before": {"eV_against_the_top_on_the_structures_mesh": -0.56, "parting_C2–H3_Å": 1.11, "bonded": "O to 1 Rh; C to 1 Rh (×6); C to 2 Rh"}, "top": {"eV_against_the_top_on_the_structures_mesh": 0.0, "parting_C2–H3_Å": 1.56, "bonded": "O to 1 Rh; C to 1 Rh (×7); H to 1 Rh"}, "after": {"eV_against_the_top_on_the_structures_mesh": -0.52, "parting_C2–H3_Å": 2.53, "bonded": "O to 1 Rh; C to 1 Rh (×7); H to 2 Rh"}}, "at_the_top": {"bonds_to_the_slab_Å": {"O1–Rh(s)": [2.16], "C2–Rh(s)": [2.01], "H3–Rh(s)": [1.65], "C4–Rh(s)": [2.15], "C6–Rh(s)": [2.21], "C7–Rh(s)": [2.21], "C9–Rh(s)": [2.34], "C11–Rh(s)": [2.12], "C13–Rh(s)": [2.16]}, "own_bonds_Å": {"O1–C2": 1.26, "C2–C4": 1.46, "C4–C6": 1.44, "C6–C7": 1.47, "C7–C9": 1.43, "C9–C11": 1.46, "C6–C13": 1.48, "C11–C13": 1.48}, "bader_charge_e": -0.51, "bader_charges_e": {"O1": -1.06, "C2": 0.71, "C4": -0.08, "C6": -0.06, "C7": -0.09, "C9": -0.09, "C11": -0.09, "C13": -0.1}, "work_function_eV": {"clean": 5.37, "with_it": 4.63}, "d_band_centre_of_the_bonded_atoms_when_clean_eV": -1.69, "largest_move_of_a_slab_atom_Å": 0.19, "wavenumbers_cm-1": "764i 82 96 161 203 282 295 332 354 380 443 477 577 585 603 656 729 746 763 764 773 802 866 875 946 978 981 1027 1124 1178 1249 1265 1310 1337 1398 1416 1731 3033 3052 3072 3083 3110", "structure_Å": "O1 0.00 0.00 2.03; C2 0.25 -1.21 1.78; H3 -1.00 -2.16 1.76; C4 1.48 -1.91 2.15; H5 1.41 -2.93 2.53; C6 2.73 -1.22 2.10; C7 4.05 -1.86 2.18; H8 4.20 -2.85 2.60; C9 5.04 -0.82 2.16; H10 6.07 -0.94 2.49; C11 4.38 0.48 2.07; H12 4.80 1.36 2.56; C13 2.93 0.25 2.01; H14 2.24 0.91 2.56; Rh(s) -0.55 0.77 0.09; Rh(s) -0.59 -2.06 0.17; Rh(s) 2.16 -2.00 0.11; Rh(s) 4.88 -1.99 0.14; Rh(s) 4.89 0.74 0.03; Rh(s) 2.23 0.74 0.03"}}, "notes": ["No barrier was sought between the gas and its adsorbed state."], "run_times": ["a search for a fragment's poses with the learned potential PET-MAD (94 atoms): 1,218 s on 16 vCPUs (Intel Xeon).", "a search for a step's saddles with the learned potential PET-MAD (94 atoms): 1,684 s on 16 vCPUs (Intel Xeon).", "rev-vdW-DF2 search for a saddle and its ends in our DFT code, with the learned potential PET-MAD choosing the steps (94 atoms): 2,022 s on 16 vCPUs (Intel Xeon).", "rev-vdW-DF2 relaxation of a slab in our DFT code (80 atoms): 67 s on 16 vCPUs (Intel Xeon).", "rev-vdW-DF2 single point on a slab in our DFT code, with a search for lower electronic states, 3 runs (80 to 94 atoms): 36 to 509 s each on 16 vCPUs (AMD EPYC).", "r²SCAN+rVV10 single point on a slab in our DFT code, with a search for lower electronic states, 2 runs (80 to 94 atoms): 157 to 216 s each on 16 vCPUs (AMD EPYC).", "optB88-vdW single point on a slab in our DFT code, with a search for lower electronic states, 2 runs (80 to 94 atoms): 58 to 129 s each on 16 vCPUs (AMD EPYC, Intel Xeon).", "RPBE single point on a slab in our DFT code, with a search for lower electronic states, 2 runs (80 to 94 atoms): 54 to 153 s each on 16 vCPUs (AMD EPYC, Intel Xeon).", "searches for saddles and their ends with a learned potential, and not DFT (94 atoms): 20 s on one shared H100.", "rev-vdW-DF2 force constants of an adsorbate by finite differences in our DFT code, 3 runs (94 atoms): 603 to 725 s each on 16 vCPUs (AMD EPYC)."]}